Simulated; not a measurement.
{"material": "In₀.₁₈₇₅Ga₀.₈₁₂₅As₀.₅Sb₀.₅/Hg₀.₃₇₅Zn₀.₃₁₂₅Mg₀.₃₁₂₅S₀.₈₇₅Te₀.₁₂₅ on InP(110)", "family": "junctions between semiconductors of different families", "design": {"substrate": "InP", "face": "110", "first": "In0.1875Ga0.8125As0.5Sb0.5", "second": "Hg0.375Zn0.3125Mg0.3125S0.875Te0.125"}, "junction": "In₀.₁₈₇₅Ga₀.₈₁₂₅As₀.₅Sb₀.₅/Hg₀.₃₇₅Zn₀.₃₁₂₅Mg₀.₃₁₂₅S₀.₈₇₅Te₀.₁₂₅ on InP(110)", "substrate": "InP", "face": "110", "method": "VASP. Each layer is strained to the substrate's lattice and relaxed in r²SCAN+rVV10. Its band edges are HSE06's, plus the shift that spin–orbit coupling gives the valence edge in r²SCAN. A superlattice of the two, relaxed in r²SCAN, lines them up. An alloy's conduction edge is the centre of its lowest unfolded valley. Its valence edge comes from the centre of its cell's three top levels, split again by the standard three-band formula, with its parents' calculated splitting under this strain and the cell's own strength of spin–orbit coupling.", "check_against_measurements": {"summary": "Against 14 measured junctions between families, the barrier for holes missed by 0.38 eV on average and by up to 0.75. Ten have germanium or its tin alloy as one side, six of them from one laboratory, and all ten steps came out too large in size. Only two join a III–V to a II–VI, and both came out about 0.2 eV too small. The other two, with silicon and copper chloride, came out 0.6 eV too small, and silicon-rich layers were left out of these rules after that was seen. Ten were measured on (001), where the offset depends on the interface's make-up, and all were calculated on (110). Barriers for electrons missed by 0.34 on average, their changes were no better than predicting none, and the gaps weren't scored.", "properties": {"barrier for holes": {"bar": "missed, with values 0.38 eV off on average against a bar of 0.34, though its error in a change is 0.17 where predicting no change has 0.49", "least_change_taken_as_resolved": "0.65 eV"}}, "failed": {"barrier for electrons": "an error in a change of 0.34 eV, against a bar of 0.17 and 0.33 for predicting no change"}}, "limits": "The atoms are at rest and the interfaces abrupt. Each layer is taken as coherent and uniform, whether or not it could be grown so. This method's gaps are mostly too small, by up to about 0.3 eV in cubic III–V compounds, 0.5 in cubic II–VI ones and 0.9 in ZnO, so it can close a narrow gap that is really open. Real interfaces between families mix and dope each other, which is left out. Against the centre of the top levels in cells of 256 atoms, in r²SCAN without spin–orbit coupling, an alloy's valence edge was mostly within 0.04 eV, but up to 0.12 too low in alloys of very unlike anions, whose highest, partly localised level lay up to 0.18 above it. The small cell also mixes the valleys, so the conduction edge can lie 0.3 eV above the cell's lowest level, and is then uncertain by about 0.1.", "definition": "A barrier is the step in energy that a carrier meets in passing from the first layer into the second, as the mean of the superlattice's two interfaces. For electrons it is the second layer's conduction edge less the first's, and for holes the first layer's valence edge less the second's.", "barriers_eV": {"HSE06": {"electrons": -0.424, "holes": 1.213}, "HSE06 with spin–orbit coupling": {"electrons": -0.424, "holes": 1.303}}, "alignment_as_calculated": "of type II, with electrons in the second layer and holes in the first, whose edges lie 0.19 eV apart (within the method's error of touching), though its smaller barrier is near enough to zero for the method's error to change the type", "first_layer": {"material": "In0.1875Ga0.8125As0.5Sb0.5", "cell": "one special quasirandom structure of 32 atoms", "unstrained_a_by_Vegards_law_A": 5.96, "mean_strain_in_plane_percent": -1.26, "strain_along_growth_axis_percent": 0.88, "mean_tensile_stress_in_plane_GPa": -1.6, "mean_bond_lengths_A": {"Ga–As": 2.471, "Ga–Sb": 2.62, "In–As": 2.606, "In–Sb": 2.754}, "band_gap_eV": {"HSE06": 0.763, "HSE06 with spin–orbit coupling": 0.609}, "HSE06_valleys_above_conduction_edge_eV": {"Γ": [0.0], "L": [0.53, 0.51, 0.29, 0.34], "Δ": [0.86, 0.88, 0.65], "X": [0.96, 0.97, 0.67]}, "splitting_of_top_two_valence_bands_from_its_parents_under_this_strain_eV": 0.094, "small_cells_own_highest_level_above_the_valence_edge_eV": 0.036, "structure_before_relaxing": {"cell_A": [[8.323, 0.0, 0.0], [0.0, 11.77, 0.0], [0.0, 0.0, 8.493]], "symbols": ["In", "As", "Ga", "Sb", "Ga", "As", "Ga", "Sb", "In", "As", "In", "Sb", "Ga", "Sb", "Ga", "As", "Ga", "As", "Ga", "Sb", "Ga", "Sb", "Ga", "As", "Ga", "Sb", "Ga", "As", "Ga", "Sb", "Ga", "As"], "positions_A": [[0.0, 0.0, 1.062], [0.0, 1.471, 3.185], [2.081, 2.942, 3.185], [2.081, 4.414, 1.062], [0.0, 0.0, 5.308], [0.0, 1.471, 7.431], [2.081, 2.942, 7.431], [2.081, 4.414, 5.308], [0.0, 5.885, 1.062], [0.0, 7.356, 3.185], [2.081, 8.828, 3.185], [2.081, 10.299, 1.062], [0.0, 5.885, 5.308], [0.0, 7.356, 7.431], [2.081, 8.828, 7.431], [2.081, 10.299, 5.308], [4.161, 0.0, 1.062], [4.161, 1.471, 3.185], [6.242, 2.942, 3.185], [6.242, 4.414, 1.062], [4.161, 0.0, 5.308], [4.161, 1.471, 7.431], [6.242, 2.942, 7.431], [6.242, 4.414, 5.308], [4.161, 5.885, 1.062], [4.161, 7.356, 3.185], [6.242, 8.828, 3.185], [6.242, 10.299, 1.062], [4.161, 5.885, 5.308], [4.161, 7.356, 7.431], [6.242, 8.828, 7.431], [6.242, 10.299, 5.308]]}, "structure_after_relaxing": {"cell_A": [[8.323, 0.0, 0.0], [0.0, 11.77, 0.0], [0.0, 0.0, 8.503]], "symbols": ["In", "As", "Ga", "Sb", "Ga", "As", "Ga", "Sb", "In", "As", "In", "Sb", "Ga", "Sb", "Ga", "As", "Ga", "As", "Ga", "Sb", "Ga", "Sb", "Ga", "As", "Ga", "Sb", "Ga", "As", "Ga", "Sb", "Ga", "As"], "positions_A": [[-0.112, 0.135, 1.054], [-0.02, 1.478, 3.316], [2.113, 2.75, 3.233], [2.107, 4.266, 1.092], [-0.028, 0.032, 5.32], [-0.045, 1.495, 7.308], [1.995, 2.845, 7.4], [2.061, 4.382, 5.284], [-0.017, 6.012, 1.161], [-0.146, 7.412, 3.335], [2.004, 8.84, 3.329], [2.144, 10.33, 1.001], [-0.126, 5.877, 5.235], [-0.026, 7.487, 7.321], [2.121, 8.954, 7.278], [2.069, 10.462, 5.36], [4.288, 0.023, 1.172], [4.204, 1.393, 3.241], [6.233, 2.844, 3.316], [6.213, 4.248, 1.069], [4.185, -0.046, 5.237], [4.207, 1.418, 7.415], [6.325, 2.946, 7.294], [6.271, 4.346, 5.286], [4.174, 5.844, 1.026], [4.263, 7.276, 3.212], [6.281, 8.935, 3.235], [6.191, 10.264, 1.107], [4.29, 5.757, 5.32], [4.196, 7.368, 7.382], [6.209, 9.04, 7.417], [6.248, 10.366, 5.291]]}}, "second_layer": {"material": "Hg0.375Zn0.3125Mg0.3125S0.875Te0.125", "cell": "one special quasirandom structure of 32 atoms", "unstrained_a_by_Vegards_law_A": 5.748, "mean_strain_in_plane_percent": 2.38, "strain_along_growth_axis_percent": -1.92, "mean_tensile_stress_in_plane_GPa": 2.8, "mean_bond_lengths_A": {"Hg–S": 2.595, "Hg–Te": 2.75, "Mg–S": 2.472, "Mg–Te": 2.748, "Zn–S": 2.395, "Zn–Te": 2.599}, "band_gap_eV": {"HSE06": 1.551, "HSE06 with spin–orbit coupling": 1.488}, "HSE06_valleys_above_conduction_edge_eV": {"Γ": [0.0], "L": [1.52, 1.45, 1.59, 1.88], "X": [2.09, 2.09, 1.94], "Δ": [2.18, 2.18, 2.04]}, "splitting_of_top_two_valence_bands_from_its_parents_under_this_strain_eV": 0.146, "small_cells_own_highest_level_above_the_valence_edge_eV": 0.107, "structure_before_relaxing": {"cell_A": [[8.323, 0.0, 0.0], [0.0, 11.77, 0.0], [0.0, 0.0, 8.015]], "symbols": ["Hg", "S", "Zn", "S", "Hg", "S", "Hg", "Te", "Hg", "S", "Zn", "S", "Hg", "S", "Hg", "S", "Mg", "S", "Zn", "S", "Zn", "Te", "Mg", "S", "Mg", "S", "Zn", "S", "Mg", "S", "Mg", "S"], "positions_A": [[0.0, 0.0, 1.002], [0.0, 1.471, 3.006], [2.081, 2.942, 3.006], [2.081, 4.414, 1.002], [0.0, 0.0, 5.009], [0.0, 1.471, 7.013], [2.081, 2.942, 7.013], [2.081, 4.414, 5.009], [0.0, 5.885, 1.002], [0.0, 7.356, 3.006], [2.081, 8.828, 3.006], [2.081, 10.299, 1.002], [0.0, 5.885, 5.009], [0.0, 7.356, 7.013], [2.081, 8.828, 7.013], [2.081, 10.299, 5.009], [4.161, 0.0, 1.002], [4.161, 1.471, 3.006], [6.242, 2.942, 3.006], [6.242, 4.414, 1.002], [4.161, 0.0, 5.009], [4.161, 1.471, 7.013], [6.242, 2.942, 7.013], [6.242, 4.414, 5.009], [4.161, 5.885, 1.002], [4.161, 7.356, 3.006], [6.242, 8.828, 3.006], [6.242, 10.299, 1.002], [4.161, 5.885, 5.009], [4.161, 7.356, 7.013], [6.242, 8.828, 7.013], [6.242, 10.299, 5.009]]}, "structure_after_relaxing": {"cell_A": [[8.323, 0.0, 0.0], [0.0, 11.77, 0.0], [0.0, 0.0, 7.973]], "symbols": ["Hg", "S", "Zn", "S", "Hg", "S", "Hg", "Te", "Hg", "S", "Zn", "S", "Hg", "S", "Hg", "S", "Mg", "S", "Zn", "S", "Zn", "Te", "Mg", "S", "Mg", "S", "Zn", "S", "Mg", "S", "Mg", "S"], "positions_A": [[-0.065, -0.1, 1.089], [-0.029, 1.693, 2.953], [2.102, 2.81, 2.878], [2.137, 4.426, 1.148], [-0.019, -0.047, 4.893], [-0.106, 1.446, 6.996], [2.05, 2.806, 7.102], [2.152, 4.463, 4.89], [0.002, 5.875, 1.121], [-0.029, 7.674, 2.991], [2.091, 8.809, 2.991], [2.087, 10.223, 1.127], [-0.131, 5.976, 4.934], [-0.101, 7.488, 7.024], [2.118, 8.798, 6.919], [2.19, 10.311, 4.808], [4.152, -0.23, 1.275], [4.172, 1.508, 3.01], [6.21, 2.928, 2.982], [6.172, 4.379, 1.094], [4.171, -0.113, 4.759], [4.302, 1.242, 6.965], [6.374, 3.068, 6.976], [6.162, 4.363, 4.882], [4.171, 5.893, 1.054], [4.178, 7.53, 2.942], [6.219, 8.844, 2.977], [6.17, 10.176, 1.073], [4.39, 6.078, 4.903], [4.274, 7.326, 7.002], [6.186, 8.881, 6.952], [6.119, 10.255, 4.858]]}}, "superlattice_before_relaxing": {"cell_A": [[8.323, 0.0, 0.0], [0.0, 11.77, 0.0], [0.0, 0.0, 32.952]], "symbols": ["In", "As", "Ga", "Sb", "Ga", "As", "Ga", "Sb", "In", "As", "In", "Sb", "Ga", "Sb", "Ga", "As", "Ga", "As", "Ga", "Sb", "Ga", "Sb", "Ga", "As", "Ga", "Sb", "Ga", "As", "Ga", "Sb", "Ga", "As", "In", "As", "Ga", "Sb", "Ga", "As", "Ga", "Sb", "In", "As", "In", "Sb", "Ga", "Sb", "Ga", "As", "Ga", "As", "Ga", "Sb", "Ga", "Sb", "Ga", "As", "Ga", "Sb", "Ga", "As", "Ga", "Sb", "Ga", "As", "Hg", "S", "Zn", "S", "Hg", "S", "Hg", "Te", "Hg", "S", "Zn", "S", "Hg", "S", "Hg", "S", "Mg", "S", "Zn", "S", "Zn", "Te", "Mg", "S", "Mg", "S", "Zn", "S", "Mg", "S", "Mg", "S", "Hg", "S", "Zn", "S", "Hg", "S", "Hg", "Te", "Hg", "S", "Zn", "S", "Hg", "S", "Hg", "S", "Mg", "S", "Zn", "S", "Zn", "Te", "Mg", "S", "Mg", "S", "Zn", "S", "Mg", "S", "Mg", "S"], "positions_A": [[8.211, 0.135, 1.054], [8.303, 1.478, 3.316], [2.113, 2.75, 3.233], [2.107, 4.266, 1.092], [8.294, 0.032, 5.32], [8.278, 1.495, 7.308], [1.995, 2.845, 7.4], [2.061, 4.382, 5.284], [8.305, 6.012, 1.161], [8.177, 7.412, 3.335], [2.004, 8.84, 3.329], [2.144, 10.33, 1.001], [8.196, 5.877, 5.235], [8.297, 7.487, 7.321], [2.121, 8.954, 7.278], [2.069, 10.462, 5.36], [4.288, 0.023, 1.172], [4.204, 1.393, 3.241], [6.233, 2.844, 3.316], [6.213, 4.248, 1.069], [4.185, 11.724, 5.237], [4.207, 1.418, 7.415], [6.325, 2.946, 7.294], [6.271, 4.346, 5.286], [4.174, 5.844, 1.026], [4.263, 7.276, 3.212], [6.281, 8.935, 3.235], [6.191, 10.264, 1.107], [4.29, 5.757, 5.32], [4.196, 7.368, 7.382], [6.209, 9.04, 7.417], [6.248, 10.366, 5.291], [8.211, 0.135, 9.556], [8.303, 1.478, 11.819], [2.113, 2.75, 11.735], [2.107, 4.266, 9.594], [8.294, 0.032, 13.822], [8.278, 1.495, 15.81], [1.995, 2.845, 15.902], [2.061, 4.382, 13.787], [8.305, 6.012, 9.663], [8.177, 7.412, 11.837], [2.004, 8.84, 11.831], [2.144, 10.33, 9.504], [8.196, 5.877, 13.738], [8.297, 7.487, 15.823], [2.121, 8.954, 15.781], [2.069, 10.462, 13.862], [4.288, 0.023, 9.675], [4.204, 1.393, 11.744], [6.233, 2.844, 11.819], [6.213, 4.248, 9.571], [4.185, 11.724, 13.739], [4.207, 1.418, 15.918], [6.325, 2.946, 15.797], [6.271, 4.346, 13.788], [4.174, 5.844, 9.529], [4.263, 7.276, 11.714], [6.281, 8.935, 11.738], [6.191, 10.264, 9.609], [4.29, 5.757, 13.822], [4.196, 7.368, 15.885], [6.209, 9.04, 15.92], [6.248, 10.366, 13.793], [8.257, 11.67, 18.095], [8.294, 1.693, 19.959], [2.102, 2.81, 19.883], [2.137, 4.426, 18.154], [8.303, 11.723, 21.898], [8.217, 1.446, 24.001], [2.05, 2.806, 24.107], [2.152, 4.463, 21.895], [0.002, 5.875, 18.126], [8.294, 7.674, 19.997], [2.091, 8.809, 19.996], [2.087, 10.223, 18.132], [8.191, 5.976, 21.939], [8.222, 7.488, 24.03], [2.118, 8.798, 23.924], [2.19, 10.311, 21.813], [4.152, 11.54, 18.281], [4.172, 1.508, 20.016], [6.21, 2.928, 19.988], [6.172, 4.379, 18.099], [4.171, 11.657, 21.764], [4.302, 1.242, 23.97], [6.374, 3.068, 23.981], [6.162, 4.363, 21.887], [4.171, 5.893, 18.059], [4.178, 7.53, 19.948], [6.219, 8.844, 19.983], [6.17, 10.176, 18.079], [4.39, 6.078, 21.908], [4.274, 7.326, 24.007], [6.186, 8.881, 23.958], [6.119, 10.255, 21.863], [8.257, 11.67, 26.068], [8.294, 1.693, 27.932], [2.102, 2.81, 27.857], [2.137, 4.426, 26.127], [8.303, 11.723, 29.871], [8.217, 1.446, 31.974], [2.05, 2.806, 32.08], [2.152, 4.463, 29.869], [0.002, 5.875, 26.1], [8.294, 7.674, 27.97], [2.091, 8.809, 27.969], [2.087, 10.223, 26.105], [8.191, 5.976, 29.913], [8.222, 7.488, 32.003], [2.118, 8.798, 31.897], [2.19, 10.311, 29.786], [4.152, 11.54, 26.254], [4.172, 1.508, 27.989], [6.21, 2.928, 27.961], [6.172, 4.379, 26.072], [4.171, 11.657, 29.737], [4.302, 1.242, 31.943], [6.374, 3.068, 31.955], [6.162, 4.363, 29.861], [4.171, 5.893, 26.032], [4.178, 7.53, 27.921], [6.219, 8.844, 27.956], [6.17, 10.176, 26.052], [4.39, 6.078, 29.882], [4.274, 7.326, 31.981], [6.186, 8.881, 31.931], [6.119, 10.255, 29.837]]}, "superlattice_after_relaxing": {"cell_A": [[8.323, 0.0, 0.0], [0.0, 11.77, 0.0], [0.0, 0.0, 32.952]], "symbols": ["In", "As", "Ga", "Sb", "Ga", "As", "Ga", "Sb", "In", "As", "In", "Sb", "Ga", "Sb", "Ga", "As", "Ga", "As", "Ga", "Sb", "Ga", "Sb", "Ga", "As", "Ga", "Sb", "Ga", "As", "Ga", "Sb", "Ga", "As", "In", "As", "Ga", "Sb", "Ga", "As", "Ga", "Sb", "In", "As", "In", "Sb", "Ga", "Sb", "Ga", "As", "Ga", "As", "Ga", "Sb", "Ga", "Sb", "Ga", "As", "Ga", "Sb", "Ga", "As", "Ga", "Sb", "Ga", "As", "Hg", "S", "Zn", "S", "Hg", "S", "Hg", "Te", "Hg", "S", "Zn", "S", "Hg", "S", "Hg", "S", "Mg", "S", "Zn", "S", "Zn", "Te", "Mg", "S", "Mg", "S", "Zn", "S", "Mg", "S", "Mg", "S", "Hg", "S", "Zn", "S", "Hg", "S", "Hg", "Te", "Hg", "S", "Zn", "S", "Hg", "S", "Hg", "S", "Mg", "S", "Zn", "S", "Zn", "Te", "Mg", "S", "Mg", "S", "Zn", "S", "Mg", "S", "Mg", "S"], "positions_A": [[8.132, 0.191, 1.186], [8.304, 1.665, 3.365], [2.117, 2.945, 3.332], [2.118, 4.56, 1.266], [8.303, 0.201, 5.375], [8.272, 1.654, 7.371], [1.981, 3.002, 7.512], [2.06, 4.532, 5.404], [8.203, 6.167, 1.145], [8.149, 7.542, 3.363], [1.998, 8.925, 3.474], [2.125, 10.483, 1.21], [8.192, 6.013, 5.266], [8.286, 7.645, 7.342], [2.113, 9.109, 7.383], [2.07, 10.611, 5.456], [4.341, 0.036, 1.359], [4.214, 1.58, 3.294], [6.242, 3.056, 3.369], [6.225, 4.276, 1.024], [4.177, 11.9, 5.293], [4.187, 1.574, 7.48], [6.31, 3.097, 7.386], [6.262, 4.497, 5.373], [4.281, 5.971, 1.013], [4.294, 7.428, 3.216], [6.289, 9.108, 3.388], [6.186, 10.261, 1.226], [4.285, 5.912, 5.334], [4.19, 7.52, 7.413], [6.199, 9.197, 7.497], [6.246, 10.548, 5.4], [8.208, 0.276, 9.604], [8.28, 1.625, 11.859], [2.095, 2.888, 11.831], [2.097, 4.424, 9.698], [8.274, 0.191, 13.862], [8.282, 1.68, 15.829], [2.029, 2.999, 15.974], [2.048, 4.544, 13.861], [8.297, 6.173, 9.682], [8.153, 7.566, 11.857], [1.99, 8.983, 11.984], [2.133, 10.458, 9.628], [8.17, 6.0, 13.725], [8.297, 7.575, 15.807], [2.133, 9.048, 15.931], [2.05, 10.613, 14.027], [4.272, 0.162, 9.719], [4.185, 1.533, 11.776], [6.206, 2.994, 11.933], [6.206, 4.401, 9.67], [4.166, 11.905, 13.783], [4.162, 1.498, 15.991], [6.247, 3.056, 15.97], [6.237, 4.484, 13.932], [4.166, 5.995, 9.565], [4.251, 7.425, 11.756], [6.257, 9.094, 11.799], [6.182, 10.416, 9.676], [4.27, 5.942, 13.88], [4.155, 7.41, 16.027], [6.157, 9.049, 15.894], [6.227, 10.512, 13.861], [8.292, 11.785, 17.754], [8.278, 1.499, 19.937], [2.074, 2.578, 19.82], [2.091, 4.148, 18.021], [8.293, 11.524, 21.835], [8.248, 1.288, 23.926], [2.078, 2.664, 23.972], [2.164, 4.332, 21.757], [0.006, 5.835, 17.855], [8.3, 7.543, 19.924], [2.084, 8.672, 19.901], [2.086, 10.144, 18.025], [8.197, 5.848, 21.844], [8.235, 7.327, 23.964], [2.129, 8.639, 23.833], [2.202, 10.153, 21.727], [4.152, 11.509, 18.134], [4.173, 1.338, 19.98], [6.221, 2.735, 19.943], [6.195, 4.2, 18.056], [4.184, 11.482, 21.716], [4.334, 1.1, 23.908], [6.421, 2.915, 23.874], [6.167, 4.227, 21.803], [4.133, 5.619, 18.195], [4.184, 7.378, 19.948], [6.23, 8.695, 19.868], [6.2, 10.154, 17.988], [4.399, 5.938, 21.922], [4.292, 7.179, 23.997], [6.21, 8.73, 23.908], [6.115, 10.072, 21.789], [8.276, 11.522, 26.0], [8.294, 1.525, 27.888], [2.102, 2.651, 27.776], [2.154, 4.253, 26.035], [8.348, 11.48, 29.782], [8.253, 1.294, 31.857], [2.028, 2.802, 32.211], [2.168, 4.271, 29.813], [0.026, 5.718, 26.038], [8.302, 7.514, 27.91], [2.106, 8.638, 27.86], [2.107, 10.072, 26.012], [8.262, 5.846, 29.89], [8.234, 7.479, 31.927], [2.183, 8.904, 32.004], [2.219, 10.126, 29.668], [4.158, 11.407, 26.197], [4.184, 1.352, 27.96], [6.219, 2.782, 27.826], [6.19, 4.221, 25.949], [4.166, 11.47, 29.696], [4.271, 1.149, 31.895], [6.423, 2.847, 31.6], [6.178, 4.279, 29.672], [4.185, 5.719, 25.995], [4.187, 7.352, 27.882], [6.216, 8.676, 27.887], [6.174, 10.031, 25.995], [4.365, 5.92, 29.866], [4.292, 7.222, 31.957], [6.178, 8.831, 31.93], [6.115, 10.092, 29.781]]}, "run_times": ["r²SCAN+rVV10 relaxation of a strained layer in VASP, 2 runs (32 atoms): 2,506 to 4,276 s each on 16 vCPUs (AMD EPYC).", "r²SCAN and HSE06 levels of a strained layer in VASP, 2 runs (32 atoms): 2,259 to 2,438 s each on 16 vCPUs (AMD EPYC).", "r²SCAN levels of a strained layer, without and with spin–orbit coupling, in VASP, 2 runs (32 atoms): 656 to 948 s each on 16 vCPUs (AMD EPYC).", "r²SCAN relaxation of the superlattice in VASP (128 atoms): 5,022 s on 60 vCPUs (AMD EPYC)."]}